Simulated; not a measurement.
{"formula": "HfZr2Pd4P4", "space_group": "Pm", "property": "optical response and colour of a metal", "method": {"name": "r²SCAN", "program": "dft", "known_error": "In our tests on 21 metals, its reflectance near 633 nm missed the measured one by 4 percentage points in the median, but by 19 to 28 in copper, TiN and AuAl₂, and in an earlier test by 38 in VN."}, "notes": ["The spectrum is that of independent particles, without local fields or spin–orbit coupling. The free electrons' damping isn't calculated, but taken as 0.1 eV. The transitions between bands are smeared by 0.1 eV, and their lifetimes, which would smooth peaks and dips, are left out.", "A reflectance is a flat surface's at normal incidence, and the colour is that of its mirror reflection in daylight. They and ε are means over polarisations. The film is free-standing and has that mean ε, and the sunlight is AM1.5G. The sphere is far smaller than the wavelength, and a value for a range is a mean over photon energy."], "caution": "Some of these results are doubtful; see the notes after them.", "structure": {"cell": {"a": 6.524, "b": 3.799, "c": 7.456, "beta": 90.37}, "sites": [["Hf", "1a", 0, 0, 0], ["Zr", "1b", 0.0694, 0.5, 0.3691], ["Zr", "1b", 0.5665, 0.5, 0.5168], ["Pd", "1a", 0.3867, 0, 0.2393], ["Pd", "1a", 0.891, 0, 0.6284], ["Pd", "1b", 0.1784, 0.5, 0.7506], ["Pd", "1b", 0.6811, 0.5, 0.1219], ["P", "1a", 0.2874, 0, 0.5591], ["P", "1a", 0.7795, 0, 0.3122], ["P", "1b", 0.2778, 0.5, 0.0614], ["P", "1b", 0.7731, 0.5, 0.8133]], "relaxed_in": "r²SCAN", "starting_structure": "a calculated one from the Open Quantum Materials Database"}, "values": {"unscreened_plasma_energy_of_free_electrons_eV": null, "polarisation_of_plasmon_and_onset": "none, as they are those of the mean ε", "lowest_plasmon_eV": null, "interband_onset_eV": null, "reflectance_percent": {"450 nm": 46, "550 nm": 51, "633 nm": 50, "650 nm": 50}, "permittivity_at_633_nm": {"ε1": 11, "ε2": 22}, "interband_ε2": {"0.5 eV": 17, "0.75 eV": 22, "1 eV": 25, "1.25 eV": 23, "1.5 eV": 24, "2 eV": 22, "3 eV": 15, "5 eV": 8.3}, "colour_CIELAB": {"L*": 76, "a*": -1, "b*": 4, "C*": 4}, "sunlight_absorbed_by_an_opaque_piece_percent": 50, "daylight_through_a_10_nm_film_percent": 22, "width_of_hyperbolic_range_eV": 0.0, "absorption_of_a_small_sphere_in_water_um2_per_um3": {"400 to 700 nm": 12, "700 to 1350 nm": 3.6}, "mean_interband_ε2_from_800_to_2500_nm": 22}, "ground_state": {"method": "r²SCAN", "program": "dft", "energy_above_hull_meV_per_atom": 11, "magnetic_order": "none"}, "notes_on_the_results": {"notes": ["In this method it is a semimetal, whose few free carriers depend on how the Fermi level is smeared. Their plasma energy comes out about 1.2 eV (1.4 at 30° from a, 1.1 along b and 1.0 at 30° from c), which is too rough to count as a value, and the plasmon gets none either.", "Up to 8 eV, the mean ε₂ of the transitions between bands has a local peak of 26 at 1.1 eV. It is already over 1 at 0.3 eV, the lowest energy that is looked at, so no onset is given.", "At 633 nm, depending on the polarisation, the reflectance runs from 47 to 52%, a contrast of 4 points by the unrounded values.", "The absorption of a small sphere of it in water has no strong, clear peak between 0.5 and 5 eV, but rises to 54 μm² per μm³ by 5 eV. The sphere's plasmon needs ε₁ near −3.5 and a small ε₂.", "From 3.64 eV to 5.18 eV, ε₁ is negative for one polarisation and positive for another, and that is the widest of several such stretches. But to count as hyperbolic it has to be larger in size than ε₂ in both, and no such range is 0.05 eV wide. Within that stretch it comes nearest at 4.96 eV, where ε is −1.5 + 7.9i at 9° from c and 1.6 + 8.3i along b."]}, "run_times": {"this_property": ["r²SCAN single point with independent-particle optics (11 atoms, 320 k-points, 160-point k-mesh for the optics, 163 bands, k·p interpolation between the k-points): 58 s on 16 vCPUs (AMD EPYC)."]}}